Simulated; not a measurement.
{"formula": "Y3Al", "space_group": "Pm-3m", "property": "core-level binding energy in X-ray photoemission", "of": {"line": "Y 3d5/2"}, "method": {"name": "HSE06 without the valence electrons' spin–orbit coupling, with a core electron lifted to the Fermi level on one atom in a supercell of 32 atoms, and the valence electrons relaxed (ΔSCF)", "program": "dft", "known_error": "In our tests without moments, this calculation in HSE06 put 15 measured lines of elements past Ti too low by 0.4 to 2.8 eV, so only differences between one element's crystals should be set against measurements."}, "notes": ["The spins were started in the crystal's ferromagnetic order. The calculated moment on Y, if it is real, would split the line into a multiplet. The hole's spin is lined up with it in the cheaper way, and only that one energy is given. Whether the hole leaves its atom in the same spin state isn't checked.", "The energies are the calculation's own, with no measured line to set their scale. In the supercell, the DFT code's search for a lower state of the electrons was off. Satellites, vibrations and surfaces are left out.", "The remaining notes are on the crystal's structure and ground state.", "A real form can lie above another if it is made at high pressure or temperature. DFT can also misrank two forms, as r²SCAN puts rutile above anatase, and hcp Co above bcc."], "caution": "The crystal's structure or ground state is in some doubt; see the notes after the results.", "values": {"binding_energy_from_the_fermi_level_eV": 154.58, "counted_from": "the Fermi level"}, "structure": {"cell": {"a": 4.794}, "sites": [["Y", "3c", 0, 0.5, 0.5], ["Al", "1a", 0, 0, 0]], "relaxed_in": "r²SCAN", "starting_structure": "a calculated one from the Materials Project"}, "ground_state": {"method": "r²SCAN", "program": "dft", "energy_above_hull_meV_per_atom": 64, "magnetic_order": "ferromagnetic"}, "notes_on_the_results": {"notes": ["The same calculation in plain r²SCAN gives 155.94 eV. Part of that difference is the core's own, and alike in all of the element's crystals.", "The remaining notes are on the crystal's structure and ground state.", "Another structure of this formula, one from Alexandria in space group Immm, lies 30 meV per atom below the crystal.", "DFT often gives a metal weak moments that the real one lacks, so this one's may not be real."]}, "run_times": {"this_property": ["HSE06 single point (4 atoms, 256 k-points, spin-polarised): 25 s on 16 vCPUs (AMD EPYC).", "HSE06 ΔSCF core-level binding energy from a ground state and a core-hole run (32 atoms, 32 k-points, spin-polarised): 34 min on 32 vCPUs (Intel Xeon).", "r²SCAN single point (4 atoms, 256 k-points, spin-polarised): 7 s on 4 vCPUs (AMD EPYC).", "r²SCAN ΔSCF core-level binding energy from a ground state and a core-hole run (32 atoms, 32 k-points, spin-polarised): 1.8 min on 16 vCPUs (AMD EPYC).", "Together these used 19 vCPU-hours."]}}